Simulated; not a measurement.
{"formula": "C2H5N3NaO4PS", "space_group": "P-1", "property": "orbital make-up of the electronic states", "method": {"name": "r²SCAN+rVV10, with Löwdin's projections of the states", "program": "our DFT code", "known_error": "In our tests on 61 crystals, our DFT code and VASP agreed within 0.05 eV on a centre and 1 point on a share nine times in ten, but another choice of orbitals often changes a share by 10 to 60% of itself, and typically moves a centre by 0.1 eV, or by 0.3 for an early metal's d and 0.7 for a metal's p."}, "notes": ["Our DFT code projects the states on free atoms' orbitals, made orthogonal by Löwdin's method, and our own script averages over energy, so counts and shares are approximate.", "A shell's centre is the mean energy of the middle 80% of its filled states, over all its element's atoms, and its marks are the means around their 10% and 90% points. Its count includes its share of the bonds, so a formally empty shell has one too.", "Energies are from the valence-band top, and states are counted down to −12 eV. A shell may have gaps between its marks, so its centre is a mean and needn't be a level. Weight in a distant band can pull a mark far out, and the centre too.", "The shares of the highest filled and the lowest empty state are means over any states that are degenerate with them. Those within 0.3 eV can differ, since a flatter band nearby can outweigh that state.", "The rest of the states lies in shells that aren't named, such as most elements' outer s, or in no orbital, as between the atoms. Most metals' empty p shells aren't projected on, so their neighbours' counts and shares take in part of that weight.", "The remaining notes are on the crystal's structure and ground state.", "The gap in r²SCAN+rVV10 is typically 20 to 30% too narrow, by our tests."], "caution": "The crystal's structure or ground state is in some doubt; see the notes after the results.", "values": {"filled_shells": {"C 2p": {"electrons_per_atom": 1.6, "centre_eV": -7.0, "lower_mark_eV": -10.2, "upper_mark_eV": -4.9}, "P 3p": {"electrons_per_atom": 1.6, "centre_eV": -6.36, "lower_mark_eV": -10.4, "upper_mark_eV": -2.1}, "O 2p": {"electrons_per_atom": 4.8, "centre_eV": -3.77, "lower_mark_eV": -7.4, "upper_mark_eV": -1.7}, "N 2p": {"electrons_per_atom": 3.9, "centre_eV": -5.7, "lower_mark_eV": -10.5, "upper_mark_eV": -1.6}, "H 1s": {"electrons_per_atom": 0.4, "centre_eV": -7.86, "lower_mark_eV": -10.4, "upper_mark_eV": -5.4}, "S 3p": {"electrons_per_atom": 4.6, "centre_eV": -0.95, "lower_mark_eV": -4.1, "upper_mark_eV": 0.0}}, "shares_within_0.3_eV_of_the_valence_band_top_percent": {"S 3p": 77, "O 2p": 11, "N 2p": 7, "P 3p": 2, "the rest": 3}, "shares_within_0.3_eV_of_the_conduction_band_bottom_percent": {"C 2p": 50, "O 2p": 24, "N 2p": 15, "P 3p": 2, "the rest": 8}, "shares_of_the_highest_filled_state_percent": {"S 3p": 79, "O 2p": 10, "N 2p": 7, "P 3p": 2, "C 2p": 1, "the rest": 3}, "shares_of_the_lowest_empty_state_percent": {"C 2p": 49, "O 2p": 24, "N 2p": 15, "P 3p": 2, "the rest": 10}}, "structure": {"cell": {"a": 5.771, "b": 6.635, "c": 10.362, "alpha": 91.76, "beta": 94.12, "gamma": 107.23}, "sites": [["Na", "2i", -0.0342, 0.3417, 0.2796], ["C", "2i", 0.2488, 1.0104, 0.1498], ["C", "2i", 0.3127, 0.7114, 0.0247], ["P", "2i", 0.4953, 0.2196, 0.7264], ["O", "2i", 0.166, 0.1625, 0.1424], ["O", "2i", 0.2614, 0.6064, 0.9197], ["O", "2i", 0.3641, 0.6558, 0.6004], ["O", "2i", 0.3238, 0.607, 0.3376], ["N", "2i", 0.1907, 0.8553, 0.0511], ["N", "2i", 0.4001, 0.9896, 0.2497], ["N", "2i", 0.4889, 0.6985, 0.1146], ["H", "2i", 0.0561, 0.8583, 0.9803], ["H", "2i", 0.3426, 0.6522, 0.5052], ["H", "2i", 0.4209, 0.4102, 0.9057], ["H", "2i", 0.4557, 0.5564, 0.6184], ["H", "2i", 0.5368, 0.8826, 0.6832], ["S", "2i", 0.1667, 0.1235, 0.6432]], "relaxed_in": "r²SCAN+rVV10", "starting_structure": "a calculated one from the Materials Project"}, "ground_state": {"method": "r²SCAN+rVV10", "program": "our DFT code", "energy_above_hull_meV_per_atom": 99, "magnetic_order": "none"}, "notes_on_the_results": {"notes": ["What a shell has below the lowest energy that is counted, as in the 2s bands of N, O and F, is left out, so its count can be short. That limit may run through a band here, so the marks and centres of C 2p, P 3p, N 2p and H 1s may depend on it.", "The remaining notes are on the crystal's structure and ground state.", "The crystal's relaxation moved far from the starting structure."]}, "run_times": {"this_property": ["Our DFT code, r²SCAN+rVV10 single point with density of states (34 atoms, 60 k-points, 540-point k-mesh for the density of states): 80 s on 16 vCPUs (AMD EPYC)."]}}